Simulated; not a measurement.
{"formula": "YCo4B4", "space_group": "P4_2/n", "property": "relaxed structure and formation energy", "method": {"name": "r²SCAN", "program": "dft", "known_error": "On magnetic metals in our tests, it missed measured formation enthalpies by 0.08 eV per atom and volumes by 2% on average. Its competing phases and elements may have used any of our builds. Put on one zero, their energies agreed within 0.13 meV per atom in nine of ten, but about one magnetic run in fifty ended in another state."}, "notes": ["A learned potential took the relaxation's first steps, and DFT finished it. No distortion of lower symmetry was looked for, except any that an order of spins or orbitals brings, so the crystal may be unstable against one.", "The hull is built from a list of measured and predicted phases of these elements, in the same method. Most of those were relaxed by a learned potential and then loosely by DFT, which in a few left the potential's cell as it was.", "In our tests the cohesive energies of 22 transition metals missed by 0.4 eV per atom on average, and a compound carries its elements' errors in proportion.", "The states at the Fermi level are averaged over about 0.1 eV.", "The formation energy is relative to hcp Y (ferromagnetic in r²SCAN, unlike the real metal; the moments lower that metal by about 40 meV per Y atom), ferromagnetic fcc Co (lower in r²SCAN than its usual form) and α-rhombohedral B.", "r²SCAN puts the magnetic metals Cr, Fe and Co too low in energy beside many of their compounds, so one that has been made can seem unstable, most of all where that element is among its competing phases. In our tests, the formation energies of CoSb, Co₂P, Zr₂Co, HfCo₂, FeGe, FeSi and Cr₃Si lay about 0.1 to 0.2 eV per atom above measured ones, but those of Pt's alloys with Cr or Fe (CrPt₃, FePt, FePt₃ and Fe₃Pt) lay about as far below."], "caution": "Some of these results are doubtful; see the notes after them.", "structure": {"origin_choice": 2, "cell": {"a": 6.905, "c": 3.779}, "sites": [["Y", "2a", 0.25, 0.25, 0.25], ["Co", "8g", 0.1086, 0.6321, 0.1416], ["B", "8g", 0.0486, 0.9123, 0.1453]], "relaxed_in": "r²SCAN", "before_relaxation": {"source": "a calculated one from the Open Quantum Materials Database", "space_group": "P4_2/n", "origin_choice": 2, "cell": {"a": 6.95, "c": 3.811}, "sites": [["Y", "2a", 0.25, 0.25, 0.25], ["Co", "8g", 0.1084, 0.6319, 0.1411], ["B", "8g", 0.0492, 0.9129, 0.1445]]}}, "values": {"formation_energy_eV_per_atom": -0.441, "energy_above_hull_meV_per_atom": 0, "cohesive_energy_eV_per_atom": 5.75, "band_gap_eV": 0.0, "states_at_fermi_level_per_eV_per_atom": 0.29, "unenhanced_sommerfeld_coefficient_mJ_per_K2_per_mol_of_atoms": 0.68, "density_g_per_cm3": 6.78, "volume_Å3_per_atom": 10.01, "magnetic_order": "antiferromagnetic", "kind_of_order_is_decided_in_this_method": false, "net_moment_μB_per_formula_unit": 0.0, "dimensions_of_bonding": 3, "is_polar": false, "nearest_neighbours_Å": {"B–B": 1.77, "Co–B": 1.97, "Y–B": 2.74}, "neighbours": {"Y": "12 B (4 at 2.74, 4 at 2.78 and 4 at 3.27 Å) and 8 Co (4 at 2.84 and 4 at 3.00 Å)", "Co": "5 B (4 at 1.97 to 2.01 and 1 at 2.39 Å), 6 Co (1 at 2.54, 1 at 2.59 and 4 at 2.61 Å) and 2 Y at 2.84 and 3.00 Å", "B": "1 B at 1.77 Å, 5 Co (4 at 1.97 to 2.01 and 1 at 2.39 Å) and 3 Y (1 at 2.74, 1 at 2.78 and 1 at 3.27 Å)"}, "shortest_distances_of_other_pairs_Å": {"Y–Y": 3.78}, "lowest_mixture_of_other_formulas": [{"formula": "YCo2B2", "space_group": "I4/mmm", "share_of_atoms": 0.556, "formation_energy_eV_per_atom": -0.526, "structure_is_from": "the Materials Project"}, {"formula": "CoB", "space_group": "Pnma", "share_of_atoms": 0.444, "formation_energy_eV_per_atom": -0.287, "structure_is_from": "the Materials Project"}], "energy_above_that_mixture_meV_per_atom": -21}, "notes_on_the_results": {"notes": ["Learned potentials relaxed some other structures of this formula and put them higher, and DFT didn't calculate them, so one may still be lower. The nearest is in space group P4_2/nmc, and is estimated to lie about 25 meV per atom higher.", "The relaxed crystal is itself among the listed phases, one built by analogy with a form of SmCo₄B₄.", "The magnetic order is undecided, since the lowest states are too close to rank with confidence. DFT often gives a metal weak moments that the real one lacks, so this one's may not be real.", "Its electrons could fill whole bands, but these overlap the next by at least 0.83 eV."]}, "run_times": {"relaxation_and_ground_state": ["The learned potential PET-OMat, first guess at the structure, which DFT may not use (18 atoms): 9 s on 4 vCPUs (AMD EPYC).", "r²SCAN single point, 3 runs (18 atoms): from 8 s (192 k-points, light settings) to 15 s (48 k-points, spin-polarised) on 4 vCPUs (AMD EPYC), summing to 32 s.", "r²SCAN single point, 30 runs: from 10 s to 2.0 min (both of those: 18 atoms, 180 k-points, spin-polarised, light settings) on 16 vCPUs, summing to 18 min.", "r²SCAN relaxation, 2 runs (18 atoms): 10 s (216 k-points, 6 steps) and 2.8 min (450 k-points, spin-polarised, 5 steps) on 16 vCPUs (AMD EPYC).", "r²SCAN single point with band energies (18 atoms, 450 k-points, bands at 336 k-points, spin-polarised): 62 s on 16 vCPUs (AMD EPYC).", "Together these used 5.8 vCPU-hours."]}}